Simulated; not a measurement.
{"material": "amorphous Hf₀.₈Si₀.₂O₁.₄₅N₀.₃₆ on monolayer MoTe₂", "family": "amorphous insulators on monolayer channels", "design": {"channel": "MoTe2", "host": "Hf", "guest": "Si", "share": 0.2, "nitrogen": 0.2}, "what": "band alignment of amorphous Hf₀.₈Si₀.₂O₁.₄₅N₀.₃₆ and monolayer MoTe₂, as the mean of 16 stacks", "method": "A stack is periodic, with one perfect trigonal prismatic sheet of 12 formula units between the two faces of a film of the insulator. The film was melted and quenched alone by the learned potential PET-MAD, with every mass set to 25 u, and four hydrogens on each face, which extra anions balance (two H₂O in an oxide). Restraints kept it within 21 Å, the anions apart, and each hydrogen on an anion near its face. That potential, with D3's dispersion, laid the sheet on the film and set the stack's height. Then r²SCAN+rVV10 relaxed its atoms for up to about eight steps at Γ, and r²SCAN at one other k-point lined up the sheet and the film's middle by the potentials at their atoms. The insulator's edges are medians over 6 cells of the glass alone, which PET-MAD quenched and r²SCAN relaxed. They are from PBE0 with 1/ε∞ of exact exchange, in one snapshot of PET-MAD's zero-point and 300 K vibrations. The sheet is cut from the 2H crystal, as r²SCAN+rVV10 relaxes that. Its edges are the free sheet's in HSE06, each moved as spin–orbit coupling moves r²SCAN's. The code is our DFT code, but for the crystal, the spin–orbit shifts and the glass's ε∞, which are VASP's. The optical permittivity is from r²SCAN in VASP.", "check_against_measurements": {"summary": "This method failed its check, against 20 barriers for holes by photoemission on MoS₂ and WS₂ of one or more layers. A change of insulator was 1.31 eV off (root mean square), where 0.5 was allowed and predicting no change gives 1.28. The values were 1.0 eV off, and the worst, one each of TiO₂ and ZnO, 2.5 eV. Three changes of channel on silica were 0.95 eV off, against 0.57. Six conduction edges by internal photoemission were from 0.4 eV too low to 1.4 eV too high. These figures are from before hydrogen was tethered to the anions in the melt. The channel's gap, which the barrier for electrons subtracts, is unchecked, as are the density, the permittivity and the bonds.", "properties": {}}, "caveats": ["The barriers rest on the dipoles of the film's faces, which the potential and the assumed amount of hydrogen set, and the standard errors leave that out. The potential feels no long-range field, and nothing keeps a film unpolarised. So a stack's barriers are for the film's middle, between faces whose own can differ by 2 eV. An insulator that is grown on a sheet may meet it quite differently, and its screening of the sheet's gap isn't included.", "A stack has a gap if r²SCAN gives it over 0.3 eV at its one k-point. The others are averaged in, and the mean is unsound if they are the majority.", "By our own rule, a cell is partly crystallised if its cations' strongest Bragg peak is over half a perfect crystal's. Glassy ones have 0.15 to 0.4 of it, and some lie between.", "The hybrid's gaps of these glasses can miss those of real films by about 2 eV either way. Silica's is 9.9 eV against a measured 8.9 (Afanas'ev and Stesmans, 2000).", "The quick quench leaves defects in some films, such as molecules of water, or silicon with under four anions."], "percent_of_stacks_with_a_gap": 100.0, "channel_gap_ev": 1.373, "values": {"electron_barrier_ev": 1.583, "hole_barrier_ev": 2.334, "insulator_gap_ev": 5.29, "density_g_cm3": 7.67, "optical_permittivity": 4.077}, "standard_errors_of_sampling": {"electron_barrier_ev": 0.115, "hole_barrier_ev": 0.098, "insulator_gap_ev": 0.061, "density_g_cm3": 0.129, "optical_permittivity": 0.069}, "standard_deviation_between_stacks_ev": 0.367, "with_the_glass_edges_from": {"r2scan": {"electron_barrier_ev": 0.937, "hole_barrier_ev": 1.459}, "hse06": {"electron_barrier_ev": 1.314, "hole_barrier_ev": 2.021}, "dielectric_dependent_pbe0_at_rest": {"electron_barrier_ev": 1.662, "hole_barrier_ev": 2.398}}, "partly_crystallised_but_counted_with_the_rest": {"stacks": "0 of 16", "cells_of_the_glass": "0 of 6"}, "estimate_for_four_sheets": {"how": "No such stack was calculated. Four free sheets' edges are placed by the potentials at their outermost sheet's atoms, in the monolayer's line-up. They are from a 6×6 k-mesh, which can widen the gap by about 0.1 eV.", "electron_barrier_ev": 1.603, "hole_barrier_ev": 2.327, "channel_gap_ev": 1.36}, "definitions": "The barrier for holes is the channel's valence edge less the insulator's, and that for electrons is the insulator's conduction edge less the channel's. By our own rule, the glass's valence edge passes over one filled level for every 20 anions, which in oxides usually puts it 0.2 to 0.7 eV under the highest, and with nitrogen can put it further. Its conduction edge passes over up to as many empty levels that are spread over fewer than ten atoms.", "run_times": ["r²SCAN and HSE06 on the channel in our DFT code, 2 runs (3 to 12 atoms): 17 to 235 s each on 16 vCPUs (AMD EPYC, Intel Xeon).", "melt, quench and vibrations of the glass with PET-MAD, 6 runs (99 atoms): 924 to 2,653 s each on 4 vCPUs (AMD EPYC, Intel Xeon).", "r²SCAN relaxation of the glass in our DFT code, 6 runs (99 atoms): 152 to 981 s each on 16 vCPUs (AMD EPYC, Intel Xeon).", "levels of the glass in our DFT code, once with HSE06 and twice with dielectric-dependent PBE0, 6 runs (99 atoms): 371 to 793 s each on 16 vCPUs (AMD EPYC, Intel Xeon).", "melt and quench of the film with PET-MAD, 16 runs (153 atoms): 933 to 1,965 s each on 4 vCPUs (AMD EPYC, Intel Xeon).", "relaxation of the sheet on the film with PET-MAD and D3, 16 runs (189 atoms): 370 to 1,001 s each on 4 vCPUs (AMD EPYC, Intel Xeon).", "r²SCAN+rVV10 relaxation of the stack in our DFT code, 16 runs (189 atoms): 131 to 478 s each on 16 vCPUs (AMD EPYC, Intel Xeon)."]}